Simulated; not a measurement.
{"formula": "YbTiSbO6", "space_group": "P312", "property": "effective masses", "method": {"name": "r²SCAN without spin–orbit coupling or phonons, as the bare bands' conductivity masses, averaged over each edge's carriers at 300 K", "program": "The DFT code and BoltzTraP2 26.3.1"}, "notes": ["A carrier's mass is the harmonic mean over directions.", "The distance to the next band is the least at one k-point, among the states within 0.1 eV of the edge.", "A density-of-states mass is that of one band with both spins which would hold as many carriers.", "Spin–orbit coupling on its heavy atoms can change the masses markedly.", "The moments are held in their order, which a real crystal may have lost at 300 K. Another order, even of nearly the same energy, can halve or double a heavy mass.", "Coordinates of k are in the reciprocal axes of the conventional cell.", "The remaining notes are on the crystal's structure and ground state.", "r²SCAN binds trivalent Yb too weakly, by about 0.6 eV for each Yb atom beyond its usual error, and divalent YbCl₂ by 0.4, in our tests against measurement. It also puts Yb's filled 4f levels too high, which narrows the gap of a compound of divalent Yb or closes it.", "Beside the open 4f shell of trivalent Ce, Eu or Yb, the gap in r²SCAN usually opens at the 4f levels, and was 4 to 8 times too narrow in our tests on five oxides.", "With spin–orbit coupling a gap in r²SCAN is usually too narrow, so it needn't be nearer the real one than the gap without.", "r²SCAN can choose the wrong magnetic order, or give one to a crystal that really has none."], "caution": "Some of these results are doubtful; see the notes after them.", "structure": {"cell": {"a": 5.163, "c": 4.756}, "sites": [["Yb", "1a", 0, 0, 0], ["Ti", "1d", "1/3", "2/3", 0.5], ["Sb", "1f", "2/3", "1/3", 0.5], ["O", "6l", 0.0021, 0.36, 0.2747]], "relaxed_in": "r²SCAN", "starting_structure": "a guess, made by putting other elements into another crystal's structure, and relaxing or resizing it with learned potentials"}, "values": {"electron_mass_mₑ": 18, "electron_masses_by_direction_mₑ": {"in the ab plane": 22, "along c": 12}, "electron_density_of_states_mass_mₑ": 9.2, "effective_density_of_conduction_states_at_300_K_per_cm3": 7e+20, "conduction_bottom_at": "A", "distance_to_the_next_conduction_band_of_its_spin_eV": 2.26, "distance_to_the_conduction_bottom_of_the_other_spin_eV": 2.26, "hole_mass_mₑ": 9.7, "hole_masses_by_direction_mₑ": {"in the ab plane": 9.9, "along c": 9.2}, "hole_density_of_states_mass_mₑ": 8.3, "effective_density_of_valence_states_at_300_K_per_cm3": 6e+20, "valence_top_at": "near k = (0, 0, 0.05)", "distance_to_the_next_valence_band_of_its_spin_eV": 0.0, "distance_to_the_valence_top_of_the_other_spin_eV": 0.12}, "ground_state": {"method": "r²SCAN", "program": "dft", "energy_above_hull_meV_per_atom": 33, "magnetic_order": "ferromagnetic", "kind_of_order_is_decided_in_this_method": false}, "notes_on_the_results": {"notes": ["HSE06 puts the valence top near k = (0.25, 0, 0), so the holes' masses may differ from these.", "The gap of these bands, 0.96 eV, is well under HSE06's, 4.54, so their edges may be other states than the real ones, or have other shapes.", "The remaining notes are on the crystal's structure and ground state.", "The magnetic order is undecided, since the lowest states are too close to rank with confidence.", "The gap depends on the order: in r²SCAN and on the same k-points, another state, with opposed spins and no net moment, has a gap that is 0.13 eV wider."], "on_the_method": {"known_error": "We have no test on magnets or on bands as narrow as its electrons' and holes', whose masses depend strongly on the functional, and whose real carriers often hop as small polarons."}}, "run_times": {"this_property": ["r²SCAN single point with band energies, 4 runs (9 atoms, 392 k-points, spin-polarised): from 12 s (bands at 70 k-points) to 52 s (bands at 320 k-points) on 16 vCPUs (Intel Xeon), summing to 2.2 min.", "r²SCAN single point with band energies, 2 runs (9 atoms, 392 k-points, spin-polarised): 34 s (bands at 29 k-points) and 37 s (bands at 1 k-point) on 4 vCPUs (Intel Xeon).", "BoltzTraP2, band interpolation and Boltzmann transport (9 atoms, 10 bands, 312 irreducible k-points): 12 s on 4 vCPUs (Intel Xeon).", "Together these used 41 vCPU-minutes."]}}